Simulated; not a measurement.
{"formula": "HfTaC", "space_group": "P3m1", "property": "Bader charges", "method": {"name": "r²SCAN, with Bader's analysis of the density", "program": "our DFT code", "known_error": "In our tests on over 100 crystals, our DFT code's and VASP's mean charges of an element differed by 0.01 e in the median, and by about 0.3 e at most, in perchlorates, where our DFT code's match a calculation with all the electrons."}, "notes": ["A Bader charge is not an oxidation state: in a salt it's usually smaller, and in an alloy it also counts how the atoms share the space.", "Our own script averages the atoms' charges, and gives any maximum of the density on a bond between two like atoms of a non-metal or metalloid to those atoms.", "Electrons between the atoms, as in an electride, count as an atom's unless the density has a maximum there.", "The values leave out spin–orbit coupling."], "caution": "The crystal's structure or ground state is in some doubt; see the notes after the results.", "structure": {"cell": {"a": 3.176, "c": 5.119}, "sites": [["Hf", "1a", 0, 0, 0], ["Ta", "1b", "1/3", "2/3", 0.4996], ["C", "1c", "2/3", "1/3", 0.2633]], "relaxed_in": "r²SCAN", "starting_structure": "a calculated one from the Alexandria database"}, "values": {"mean_charges_e": {"Hf": 1.43, "Ta": 0.64, "C": -2.07}, "mean_basin_volumes_Å3": {"Hf": 14.2, "Ta": 18.2, "C": 12.3}}, "ground_state": {"method": "r²SCAN", "program": "our DFT code", "energy_above_hull_meV_per_atom": 78, "magnetic_order": "ferromagnetic", "kind_of_order_is_decided_in_this_method": false}, "notes_on_the_results": {"notes": ["The remaining notes are on the crystal's structure and ground state.", "The magnetic order is undecided, since the lowest states are too close to rank with confidence. DFT often gives a metal weak moments that the real one lacks, so this one's may not be real."]}, "run_times": {"this_property": ["Our DFT code, r²SCAN single point with Bader charges (3 atoms, 5,616 k-points, spin-polarised): 2.6 min on 4 vCPUs (AMD EPYC)."]}}